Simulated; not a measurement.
{"formula": "RuCuSn4", "space_group": "I4/mcm", "property": "orbital make-up of the electronic states", "method": {"name": "r²SCAN, with Löwdin's projections of the states", "program": "our DFT code", "known_error": "In our tests on 61 crystals, our DFT code and VASP agreed within 0.05 eV on a centre and 1 point on a share nine times in ten, but another choice of orbitals often changes a share by 10 to 60% of itself, and typically moves a centre by 0.1 eV, or by 0.3 for an early metal's d and 0.7 for a metal's p."}, "notes": ["Our DFT code projects the states on free atoms' orbitals, made orthogonal by Löwdin's method, and our own script averages over energy, so counts and shares are approximate.", "A shell's centre is the mean energy of the middle 80% of its filled states, over all its element's atoms, and its marks are the means around their 10% and 90% points. Its count includes its share of the bonds, so a formally empty shell has one too.", "Energies are from the Fermi level, and states are counted down to −12 eV, or −17 for Sn 5s and Sn 5p. A shell may have gaps between its marks, so its centre is a mean and needn't be a level. Weight in a distant band can pull a mark far out, and the centre too.", "Densities of states are of both spins, and are converged to about 5%, except beside narrow peaks and in dips. Those at the Fermi level are averaged over about 0.1 eV, so beside a steep edge they take in its tail.", "The rest of the states lies in shells that aren't named, such as most elements' outer s, or in no orbital, as between the atoms. Most metals' empty p shells aren't projected on, so their neighbours' counts and shares take in part of that weight.", "These states are calculated without spin–orbit coupling, which would split Sn 5p.", "The remaining notes are on the crystal's structure and ground state.", "r²SCAN puts grey tin, the reference for Sn, about 0.1 eV per atom too far below white tin, the metal (against the real difference in Mehl et al., arXiv:2010.07168). So a metal's formation energy can be about 0.1 eV too high for each Sn atom, as our fit to measured intermetallics also finds, with a wide scatter. That changes its energy above the hull only where elemental Sn is a competing phase."], "structure": {"cell": {"a": 6.614, "c": 11.057}, "sites": [["Ru", "4a", 0, 0, 0.25], ["Cu", "4c", 0, 0, 0], ["Sn", "16l", 0.1589, 0.6589, 0.1351]], "relaxed_in": "r²SCAN", "starting_structure": "a calculated one from the Alexandria database"}, "values": {"filled_shells": {"Ru 4d": {"electrons_per_atom": 7.6, "centre_eV": -2.27, "lower_mark_eV": -4.8, "upper_mark_eV": -0.8}, "Cu 3d": {"electrons_per_atom": 9.8, "centre_eV": -2.95, "lower_mark_eV": -3.8, "upper_mark_eV": -1.8}, "Sn 5s": {"electrons_per_atom": 1.4, "centre_eV": -7.28, "lower_mark_eV": -10.5, "upper_mark_eV": -2.4}, "Sn 5p": {"electrons_per_atom": 2.6, "centre_eV": -3.59, "lower_mark_eV": -8.5, "upper_mark_eV": -0.7}}, "states_at_the_fermi_level_per_eV_per_atom": 0.44, "mean_states_per_eV_per_atom_in_ranges_from_the_fermi_level": {"−1.5 to 0 eV": 0.62, "−0.3 to 0 eV": 0.51, "0 to 0.3 eV": 0.31, "0 to 1.5 eV": 0.29}, "shares_at_the_fermi_level_percent": {"Sn 5p": 52, "Ru 4d": 21, "Sn 5s": 10, "Cu 3d": 9, "the rest": 7}, "states_at_the_fermi_level_per_eV_per_atom_of_its_element": {"Ru 4d": 0.57, "Cu 3d": 0.25, "Sn 5s": 0.069, "Sn 5p": 0.35}}, "ground_state": {"method": "r²SCAN", "program": "our DFT code", "energy_above_hull_meV_per_atom": 50, "magnetic_order": "none"}, "notes_on_the_results": {"notes": ["Within 1.5 eV of the Fermi level the density of states, per eV and atom and averaged over about 0.1 eV, is highest (0.91) at −1.00 eV. Within 1.5 eV of the Fermi level it is lowest (0.091) at +0.65 eV."]}, "run_times": {"this_property": ["Our DFT code, r²SCAN single point with density of states (12 atoms, 7×7×7 k-mesh, 12×12×12 k-mesh for the density of states): 29 s on 16 vCPUs (AMD EPYC)."]}}